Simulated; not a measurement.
{"formula": "NiIrGe2", "space_group": "Pmc2_1", "property": "optical response and colour of a metal", "method": {"name": "r²SCAN", "program": "dft", "known_error": "In our tests on 21 metals, its reflectance near 633 nm missed the measured one by 4 percentage points in the median, but by 19 to 28 in copper, TiN and AuAl₂, and in an earlier test by 38 in VN."}, "notes": ["The spectrum is that of independent particles, without local fields or spin–orbit coupling. The free electrons' damping isn't calculated, but taken as 0.1 eV. The transitions between bands are smeared by 0.1 eV, and their lifetimes, which would smooth peaks and dips, are left out.", "A reflectance is a flat surface's at normal incidence, and the colour is that of its mirror reflection in daylight. They and ε are means over polarisations. The film is free-standing and has that mean ε, and the sunlight is AM1.5G. The sphere is far smaller than the wavelength, and a value for a range is a mean over photon energy.", "The lowest plasmon is taken as the first energy at which ε₁ rises through zero with an ε₂ under 2, or under 5 if that zero is sharp. The strongest peak of energy loss can lie far higher. Over 8 eV ε₁ often grazes zero, so the plasmon can be many eV wide, and another zero could have counted. Its energy hasn't been tested against measurement."], "caution": "The crystal's structure or ground state is in some doubt; see the notes after the results.", "structure": {"cell": {"a": 3.524, "b": 6.025, "c": 5.456}, "sites": [["Ni", "2a", 0, 0.0524, 0], ["Ir", "2b", 0.5, 0.4447, 0.0047], ["Ge", "2a", 0, 0.3217, 0.314], ["Ge", "2b", 0.5, 0.1581, 0.6904]], "relaxed_in": "r²SCAN", "starting_structure": "a calculated one from the Open Quantum Materials Database"}, "values": {"unscreened_plasma_energy_of_free_electrons_eV": 3.53, "least_unscreened_plasma_energy_over_polarisations_eV": 2.76, "polarisation_of_plasmon_and_onset": "along a", "lowest_plasmon_eV": 19.78, "interband_onset_eV": null, "reflectance_percent": {"450 nm": 48, "550 nm": 48, "633 nm": 52, "650 nm": 52}, "permittivity_at_633_nm": {"ε1": 4.9, "ε2": 22}, "interband_ε2": {"0.5 eV": 28, "0.75 eV": 20, "1 eV": 22, "1.25 eV": 30, "1.5 eV": 28, "2 eV": 21, "3 eV": 17, "5 eV": 12}, "colour_CIELAB": {"L*": 76, "a*": 2, "b*": 2, "C*": 2}, "sunlight_absorbed_by_an_opaque_piece_percent": 48, "daylight_through_a_10_nm_film_percent": 24, "width_of_hyperbolic_range_eV": 0.0, "absorption_of_a_small_sphere_in_water_um2_per_um3": {"400 to 700 nm": 12, "700 to 1350 nm": 3.9}, "mean_interband_ε2_from_800_to_2500_nm": 25}, "ground_state": {"method": "r²SCAN", "program": "dft", "energy_above_hull_meV_per_atom": 27, "magnetic_order": "none"}, "notes_on_the_results": {"notes": ["The free electrons' plasma energy is 3.53 eV (4.4 along a, 2.8 along b and 3.2 along c). The plasmon is given for light polarised along a, where the crystal conducts best. That polarisation's ε₁ first rises through zero at 0.80 eV, but with an ε₂ of 24 that is too damped to count as a plasmon. The lowest zero that is sharp, or has little loss, is the plasmon at 19.78 eV.", "Up to 8 eV, the mean ε₂ of the transitions between bands has a local peak of 33 at 1.4 eV. For light polarised along a, the ε₂ of the transitions between bands is already over 1 at 0.3 eV, the lowest energy that is looked at, so no onset is given. A clear window, in which it stays under 1 just above the plasmon, is looked for only where the plasmon lies under 5 eV.", "At 633 nm, by axis, ε is −2.9 + 24i along a, 5.8 + 26i along b and 12 + 15i along c. Depending on the polarisation, it reflects 59% along a, 55% along b and 44% along c, a contrast of 15 points.", "The absorption of a small sphere of it in water has no strong, clear peak between 0.5 and 5 eV, but rises to 40 μm² per μm³ by 5 eV. The sphere's plasmon needs ε₁ near −3.5 and a small ε₂.", "From 1.44 eV to 2.21 eV, ε₁ is negative for one polarisation and positive for another, and that is the widest of several such stretches. But to count as hyperbolic it has to be larger in size than ε₂ in both, and no such range is 0.05 eV wide. Within that stretch it comes nearest at 1.64 eV, where ε is −4.4 + 31i along a, 7.5 + 25i along b and 13 + 17i along c.", "The remaining notes are on the crystal's structure and ground state.", "The crystal lies 27 meV per atom above another structure of this formula, one from OQMD in space group Pmn2_1."]}, "run_times": {"this_property": ["r²SCAN single point with independent-particle optics (8 atoms, 480 k-points, 120-point k-mesh for the optics, 121 bands, k·p interpolation between the k-points): 3.0 min on 4 vCPUs (Intel Xeon)."]}}